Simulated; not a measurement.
{"formula": "Y5Co2Ir", "space_group": "I4/mcm", "property": "relaxed structure and formation energy", "method": {"name": "r²SCAN", "program": "dft", "known_error": "On magnetic metals in our tests, it missed measured formation enthalpies by 0.08 eV per atom and volumes by 2% on average. Its competing phases and elements may have used any of our builds. Put on one zero, their energies agreed within 0.13 meV per atom in nine of ten, but about one magnetic run in fifty ended in another state."}, "notes": ["A learned potential took the relaxation's first steps, and DFT finished it. No distortion of lower symmetry was looked for, except any that an order of spins or orbitals brings, so the crystal may be unstable against one.", "The values with spin–orbit coupling rest on a further run, with no atom moved and the spins started along c. All the others leave it out.", "The hull is built from a list of measured and predicted phases of these elements, in the same method. Most of those were relaxed by a learned potential and then loosely by DFT, which in a few left the potential's cell as it was.", "In our tests the cohesive energies of 22 transition metals missed by 0.4 eV per atom on average, and a compound carries its elements' errors in proportion.", "The states at the Fermi level are averaged over about 0.1 eV.", "A label such as Y1 counts that element's sites, in the structure's order.", "The formation energy is relative to hcp Y (ferromagnetic in r²SCAN, unlike the real metal; the moments lower that metal by about 40 meV per Y atom), ferromagnetic fcc Co (lower in r²SCAN than its usual form) and fcc Ir.", "Our list of phases has no other structure of this formula, so none was compared.", "r²SCAN puts the magnetic metals Cr, Fe and Co too low in energy beside many of their compounds, so one that has been made can seem unstable, most of all where that element is among its competing phases. In our tests, the formation energies of CoSb, Co₂P, Zr₂Co, HfCo₂, FeGe, FeSi and Cr₃Si lay about 0.1 to 0.2 eV per atom above measured ones, but those of Pt's alloys with Cr or Fe (CrPt₃, FePt, FePt₃ and Fe₃Pt) lay about as far below.", "r²SCAN can give a metal moments that are too large, or that the real one lacks, and can choose the wrong order."], "caution": "Some of these results are doubtful; see the notes after them.", "structure": {"cell": {"a": 7.059, "c": 14.693}, "sites": [["Y", "4c", 0, 0, 0], ["Y", "16l", 0.1785, 0.6785, 0.1446], ["Co", "8h", 0.3919, 0.8919, 0], ["Ir", "4a", 0, 0, 0.25]], "relaxed_in": "r²SCAN", "before_relaxation": {"source": "a calculated one from the Alexandria database", "space_group": "I4/mcm", "cell": {"a": 7.117, "c": 14.394}, "sites": [["Y", "4c", 0, 0, 0], ["Y", "16l", 0.1781, 0.6781, 0.1427], ["Co", "8h", 0.3891, 0.8891, 0], ["Ir", "4a", 0, 0, 0.25]]}}, "values": {"formation_energy_eV_per_atom": -0.309, "energy_above_hull_meV_per_atom": 49, "cohesive_energy_eV_per_atom": 4.96, "band_gap_eV": 0.0, "states_at_fermi_level_per_eV_per_atom": 0.74, "unenhanced_sommerfeld_coefficient_mJ_per_K2_per_mol_of_atoms": 1.76, "density_g_per_cm3": 6.85, "volume_Å3_per_atom": 22.88, "magnetic_order": "antiferromagnetic", "kind_of_order_is_decided_in_this_method": true, "net_moment_μB_per_formula_unit": 0.0, "formation_energy_with_spin_orbit_eV_per_atom": -0.307, "band_gap_with_spin_orbit_eV": 0.0, "states_at_fermi_level_with_spin_orbit_per_eV_per_atom": 0.72, "dimensions_of_bonding": 3, "is_polar": false, "nearest_neighbours_Å": {"Co–Co": 2.16, "Y–Co": 2.87, "Y–Ir": 3.02}, "neighbours": {"Y1": "4 Co at 2.87 Å, 8 Y at 3.35 Å and 2 Ir at 3.67 Å", "Y2": "3 Co (2 at 2.98 and 1 at 3.01 Å), 2 Ir at 3.02 Å and 8 Y at 3.35 to 3.67 Å", "Co": "1 Co at 2.16 Å and 8 Y (2 at 2.87, 4 at 2.98 and 2 at 3.01 Å)", "Ir": "10 Y (8 at 3.02 and 2 at 3.67 Å)"}, "lowest_mixture_of_other_formulas": [{"formula": "YCo", "space_group": "R-3m", "share_of_atoms": 0.5, "formation_energy_eV_per_atom": -0.116, "structure_is_from": "the Materials Project"}, {"formula": "Y5Ir2", "space_group": "C2/c", "share_of_atoms": 0.438, "formation_energy_eV_per_atom": -0.685, "structure_is_from": "the Materials Project"}, {"formula": "Y", "share_of_atoms": 0.062}], "energy_above_that_mixture_meV_per_atom": 49}, "notes_on_the_results": {"notes": ["The relaxed crystal is itself among the listed phases, one from Alexandria.", "In its magnetic order, a distortion strains the crystal by up to 0.6%, which is averaged out in the structure that is given."]}, "run_times": {"relaxation_and_ground_state": ["The learned potential PET-OMat, first guess at the structure, which DFT may not use (16 atoms): 8 s on 4 vCPUs (AMD EPYC).", "r²SCAN single point, 2 runs (16 atoms): 15 s (5×5×5 k-mesh, light settings) and 44 s (32 k-points, spin-polarised) on 4 vCPUs (AMD EPYC).", "r²SCAN single point, 14 runs (spin-polarised): from 12 s (16 atoms, 128 k-points, light settings) to 1.7 min (32 atoms, 128 k-points) on 16 vCPUs (AMD EPYC), summing to 9.1 min.", "r²SCAN relaxation, 4 runs (spin-polarised): from 36 s (16 atoms, 147 k-points, 6 steps) to 2.1 min (32 atoms, 128 k-points, 5 steps) on 16 vCPUs (AMD EPYC), summing to 5.5 min.", "r²SCAN single point, 2 runs (spin-polarised, light settings): 2.5 min (16 atoms, 5×5×5 k-mesh) and 2.8 min (32 atoms, 64 k-points) on 16 vCPUs.", "r²SCAN single point with band energies (32 atoms, 128 k-points, bands at 76 k-points, spin-polarised): 2.6 min on 16 vCPUs (AMD EPYC).", "r²SCAN single point with density of states (32 atoms, 36 k-points, 288-point k-mesh for the density of states, spin-polarised): 73 s on 16 vCPUs (AMD EPYC).", "r²SCAN+SOC single point with density of states (32 atoms, 36 k-points, 288-point k-mesh for the density of states): 4.2 min on 16 vCPUs (AMD EPYC).", "Together these used 7.5 vCPU-hours."]}}